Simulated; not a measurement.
{"formula": "Ca3AsN", "space_group": "Pnma", "property": "point defect", "of": {"defect": "N vacancy"}, "method": {"name": "HSE06 supercell at one k-point, with the atoms held where r²SCAN left them after a search in PBEsol, and corrected for its size", "program": "VASP 6.6.1, with our DFT code for the band gap and the permittivities, and pydefect 0.10.1 for the correction", "known_error": "Seven anion vacancies' levels were 0.5 eV from measured ones on average."}, "notes": ["Charges from +3 to +1 were calculated, in a supercell of 60 atoms whose images lie 9.5 Å apart. There, at one mean-value k-point, away from Γ, VASP relaxed five defect structures with PBEsol, and then, with r²SCAN, the best at each charge that the defect held. A relaxation stops, often at its first step in the second functional, once it is predicted to gain under 4 meV more in the first or 8 meV in the second, and that gain is counted. One that runs out of steps may have up to 50 meV left. The size correction (after Kumagai and Oba) uses a static permittivity of 23 to 26 by axis.", "A shallow level's depth isn't the hybrid's own, since the model takes its mass and permittivity from the study in r²SCAN.", "The remaining notes are on the crystal's structure and ground state.", "The gap in r²SCAN is typically 20 to 30% too narrow, by our tests."], "caution": "Some of these results are doubtful; see the notes after them.", "structure": {"cell": {"a": 6.699, "b": 9.502, "c": 6.701}, "sites": [["Ca", "4c", 0.0062, 0.25, 0.0396], ["Ca", "8d", 0.2186, 0.0204, 0.7186], ["As", "4c", 0.4834, 0.25, -0.0019], ["N", "4a", 0, 0, 0]], "relaxed_in": "r²SCAN", "starting_structure": "a measured one from the Crystallography Open Database"}, "values": {"host_band_gap_eV": 1.7, "stable_charges": [2, 1, 0], "further_charges_may_be_stable": true, "transition_levels": [{"charges": "+2/+1", "above_valence_band_eV": 0.81, "below_conduction_band_eV": 0.89}, {"charges": "+1/0", "above_valence_band_eV": 1.7, "below_conduction_band_eV": 0.0, "kind": "shallow donor"}]}, "ground_state": {"method": "r²SCAN", "program": "our DFT code", "energy_above_hull_meV_per_atom": 0, "magnetic_order": "none"}, "notes_on_the_results": {"notes": ["VASP then ran HSE06 on three of the defect's structures and on the perfect cell, with the atoms held. Those are the states that were stable in r²SCAN or might become so, and the hybrid hasn't tested any other charge. The valence-band top is the perfect cell's highest level, moved by r²SCAN's step from its k-point to the true top, and the gap of 1.7 eV is HSE06's by our DFT code.", "As the Fermi level rises through the gap, the defect's charge goes from +2 to +1, then 0. (+2/+1) lies 0.81 eV above the valence-band top and 0.89 eV below the conduction-band bottom. (+1/0) is shallow: no supercell had that charge, and a hydrogen-like model with a calculated band mass of 0.41 free-electron masses binds it by under 0.01 eV. No negative state was found to be stable in the gap.", "Counting from the valence-band top, the study from r²SCAN's energies, in the same gap, has (+2/+1) at 0.90 eV; (+1/0) shallow, under 0.01 eV from the conduction-band bottom by a hydrogen-like model.", "At a charge of +2, with one unpaired electron and 66% of the atoms' spin on six Ca, its 6 nearest Ca (at first 2.39 Å away) move about 0.15 Å outwards. At a charge of +1, its 6 nearest Ca (at first 2.39 Å away) move about 0.1 Å outwards.", "No run was made at a charge of 0, so a deeper state there isn't ruled out. No run was made at a negative charge, since the search stops where PBEsol shows no level of the defect's own for more electrons, so such a state isn't ruled out. No search was made for a distortion that traps its electron on the host's atoms, and one so light is taken to stay free."]}, "run_times": {"this_property": ["Our DFT code, r²SCAN single point (20 atoms, 24 k-points): 12 s on 4 vCPUs (Intel Xeon).", "Our DFT code, HSE06 single point (20 atoms, 32 k-points): 69 s on 32 vCPUs (Intel Xeon).", "Our DFT code, r²SCAN single point with band energies (20 atoms, 54 k-points, bands at 4 k-points): 23 s on 4 vCPUs (Intel Xeon).", "Our DFT code, r²SCAN DFPT Γ-point phonons, permittivity and Born charges with their ground state (20 atoms, 72 k-points, further k-points of its own for the field's response): 3.4 min on 16 vCPUs (AMD EPYC).", "pydefect, finite-size charge corrections, 11 runs: 2 to 3 s each on 4 vCPUs (AMD EPYC), summing to 26 s.", "Its runs, timed or not, include those on the perfect crystal, and the semilocal search for the defect's structures."]}}